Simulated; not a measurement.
{"formula": "TmMoO4Br", "space_group": "P-1", "property": "effective masses", "method": {"name": "r²SCAN without spin–orbit coupling or phonons, as the bare bands' conductivity masses, averaged over each edge's carriers at 300 K", "program": "Our DFT code and BoltzTraP2 26.3.1", "known_error": "We have no test with 4f electrons in the core, and in our tests against HSE06 with spin–orbit coupling, r²SCAN's mean masses were 8% off for the electrons of 12 semiconductors and 13% off for the holes of nine, which were mostly too light."}, "notes": ["A carrier's mass is the harmonic mean over directions.", "The distance to the next band is the least at one k-point, among the states within 0.1 eV of the edge.", "Real 4f levels, which are left out, can lie within the gap, and then take the place of a band edge.", "Values are capped at 50 mₑ. A heavier mass is only rough, and the interpolation's noise can make it far too light.", "Coordinates of k are in the reciprocal axes of the conventional cell.", "The remaining notes are on the crystal's structure and ground state.", "Tm is calculated as trivalent, with its 4f electrons held in the core, so their moment and levels are left out. Its PAW file is pslibrary's, regenerated with an added f projector that was set by agreement with VASP.", "Tm's empty 4f level may really lie below the conduction band, and narrow the gap.", "The gap in r²SCAN is usually too narrow, unless a real 4f level lies inside it."], "caution": "The crystal's structure or ground state is in some doubt; see the notes after the results.", "structure": {"cell": {"a": 6.892, "b": 7.146, "c": 10.703, "alpha": 102.4, "beta": 108.04, "gamma": 95.41}, "sites": [["Tm", "2i", 0.122, 0.334, 0.2344], ["Tm", "2i", 0.1686, 0.0974, 0.7314], ["Mo", "2i", 0.2245, 0.8169, 0.1336], ["Mo", "2i", 0.2715, 0.5838, 0.6265], ["O", "2i", 0.0888, 0.0092, 0.1852], ["O", "2i", 0.1511, 0.6263, 0.199], ["O", "2i", 0.1564, 0.7771, 0.7037], ["O", "2i", 0.1524, 0.7366, 0.9571], ["O", "2i", 0.1666, 0.5018, 0.4478], ["O", "2i", 0.2295, 0.3903, 0.6971], ["O", "2i", 0.4621, 0.3459, 0.3317], ["O", "2i", 0.507, 0.1068, 0.7962], ["Br", "2i", 0.2356, 0.9905, 0.478], ["Br", "2i", 0.314, 0.2789, 0.0163]], "relaxed_in": "r²SCAN", "starting_structure": "a calculated one from the Materials Project"}, "values": {"electron_mass_mₑ": 2.0, "electron_masses_by_direction_mₑ": {"at 17° from [1−11]": 1.6, "at 16° from [110]": 2.1, "at 15° from [011]": 2.5}, "electron_density_of_states_mass_mₑ": 1.9, "effective_density_of_conduction_states_at_300_K_per_cm3": 6.5e+19, "conduction_bottom_at": "zone-boundary point k = (0.5, 0, −0.5)", "distance_to_the_next_conduction_band_eV": 0.11, "hole_mass_mₑ": 1.1, "hole_masses_by_direction_mₑ": {"along a": 0.38, "at 7° from b": "over 50", "at 5° from the normal to the ab plane": "over 50"}, "hole_density_of_states_mass_mₑ": 5.8, "effective_density_of_valence_states_at_300_K_per_cm3": 3.5e+20, "valence_top_at": "zone-boundary point k = (0, 0.5, −0.5)", "distance_to_the_next_valence_band_eV": 0.5}, "ground_state": {"method": "r²SCAN", "program": "our DFT code", "energy_above_hull_meV_per_atom": 0, "magnetic_order_without_4f_moments": "none"}, "notes_on_the_results": {"notes": ["Holes, whose edge lies at the zone-boundary point k = (0, 0.5, −0.5): 0.38 mₑ along a, 660 at 7° from b and 1900 at 5° from the normal to the ab plane, with a harmonic mean of 1.14. Their density-of-states mass, with all bands and valleys, is 5.83 mₑ. At the edge's own wavevector, the next band lies 0.63 eV lower. Among the states within 0.1 eV of the edge, that vertical distance falls to about 0.50 eV.", "The remaining notes are on the crystal's structure and ground state.", "Learned potentials relaxed some other structures of this formula and put them higher, and DFT didn't calculate them, so one may still be lower."]}, "run_times": {"this_property": ["Our DFT code, r²SCAN single point with band energies, 5 runs (28 atoms, 24 k-points): from 22 s (bands at 62 k-points) to 67 s (bands at 320 k-points) on 16 vCPUs (AMD EPYC), summing to 3.9 min.", "BoltzTraP2, band interpolation and Boltzmann transport (28 atoms, 6 bands, 588 irreducible k-points): 8 s on 4 vCPUs (AMD EPYC).", "Together these used 62 vCPU-minutes."]}}